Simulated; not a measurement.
{"formula": "FeNi2Pt", "space_group": "I-4m2", "property": "Bader charges", "method": {"name": "r²SCAN, with Bader's analysis of the density", "program": "our DFT code", "known_error": "In our tests on over 100 crystals, our DFT code's and VASP's mean charges of an element differed by 0.01 e in the median, and by about 0.3 e at most, in perchlorates, where our DFT code's match a calculation with all the electrons."}, "notes": ["A Bader charge is not an oxidation state: in a salt it's usually smaller, and in an alloy it also counts how the atoms share the space.", "Our own script averages the atoms' charges, and gives any maximum of the density on a bond between two like atoms of a non-metal or metalloid to those atoms.", "Electrons between the atoms, as in an electride, count as an atom's unless the density has a maximum there.", "The values leave out spin–orbit coupling.", "The remaining notes are on the crystal's structure and ground state.", "r²SCAN puts the magnetic metals Cr, Fe and Co too low in energy beside many of their compounds, so one that has been made can seem unstable, most of all where that element is among its competing phases.", "r²SCAN can give a metal moments that are too large, or that the real one lacks, and can choose the wrong order."], "structure": {"cell": {"a": 3.669, "c": 7.278}, "sites": [["Fe", "2a", 0, 0, 0], ["Ni", "2b", 0, 0, 0.5], ["Ni", "2c", 0, 0.5, 0.25], ["Pt", "2d", 0, 0.5, 0.75]], "relaxed_in": "r²SCAN", "starting_structure": "a calculated one from the Alexandria database"}, "values": {"mean_charges_e": {"Fe": 0.73, "Ni": 0.09, "Pt": -0.91}, "mean_basin_volumes_Å3": {"Fe": 9.9, "Ni": 10.8, "Pt": 17.5}}, "ground_state": {"method": "r²SCAN", "program": "our DFT code", "energy_above_hull_meV_per_atom": 32, "magnetic_order": "ferromagnetic"}, "notes_on_the_results": {"notes": ["The remaining notes are on the crystal's structure and ground state.", "The crystal lies 32 meV per atom above another structure of this formula, one from Alexandria in space group P4/mmm."]}, "run_times": {"this_property": ["Our DFT code, r²SCAN single point with Bader charges (4 atoms, 4,500 k-points, spin-polarised): 3.8 min on 4 vCPUs (AMD EPYC)."]}}